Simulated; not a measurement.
{"material": "amorphous SiO₂/largely crystalline HfO₂ with an oxide layer of La, at 3.6×10¹⁴ cations/cm²", "family": "thinner and thicker dipole layers between amorphous silica and largely crystalline hafnia", "design": {"dopant": "La", "codopant": null, "share": 50, "cations": 4}, "added_cations_1e14_per_cm2": {"La": 3.63}, "method": "Learned potentials made this structure. NEP89 quenched the two films, and PET-MAD relaxed them, and then, with every mass set to 25 u, melted the middle of the stack at 5000 K, held it at 3200 K for 4.5 ps, cooled it to 1400 K in 9 ps and then to 100 K, and relaxed it. r²SCAN at 500 eV (PAW, Γ point, dipole correction) then relaxed it for up to 12 steps, towards 0.12 eV/Å. Atoms tagged 0 stayed where the potentials put them, and those tagged 2 moved as one body. The undoped stacks' and crystalline oxides' values were calculated beforehand in the DFT code, with the same PAW files. A threshold shift is the vacuum step of a blank, which is the same stack with a layer of HfO₂, less this stack's. The blank's layer has as many cations as this one. What HSE06 adds to the blank is taken from a blank with eight. No cell was tested for whether bonds still join the silica to the hafnia.", "check_against_measurements": "At this dose the method failed its check. With La, Al and Y, mean shifts from the blank were 0.165 V off, where predicting no shift gives 0.166, though the three came out in the measured order. From the stack with no layer, which wasn't the check's zero, they were 0.05 V off. The measured values were interpolated or scaled from other doses, and the other elements and quantities are unchecked at this one. Measured with La alone, in other stacks: −55 mV for each 10¹⁴/cm² (Suarez-Segovia et al., IEEE Electron Device Letters), and −0.35 V from a cap of unknown dose (Sato et al., VLSI Symposium 2008).", "limits": "There is no silicon channel, gate metal or fixed charge, and the layer was put at the interface by hand. The potentials have no explicit long-range electrostatics. PET-MAD's energies favour large dipoles more than r²SCAN's do, so it probably exaggerates differences between layers. The slab's free faces can set its gap. The melt's height is fixed by an assumed volume for each oxide, which the added thickness mostly repeats.", "note": "This is one small glass. Its step scatters from glass to glass by 0.6 to 1.2 V, depending on the layer, so only the mean of many is a prediction. A state's shares are as the DFT code divides it among the atoms, and another division would give other shares.", "zero_of_the_shifts": "The blank only adds HfO₂ to HfO₂, which should shift nothing, yet its vacuum step lies 0.21 ± 0.05 V from that of the stack with no layer, for an unknown cause. So the zero of these shifts is unsure by about that much, and those from the blank were mostly more negative than the measured ones.", "threshold_shift_of_all_cells_V": {"mean": -0.358, "standard_error": 0.069, "cells": 128, "mean_from_the_stack_with_no_layer": -0.145}, "r2SCAN": {"vacuum_step_hafnia_less_silica_eV": -0.487, "slab_gap_eV": 4.314, "highest_filled_state_shares": {"O": 0.95, "Si": 0.0, "Hf": 0.05, "La": 0.0}, "lowest_empty_state_shares": {"O": 0.62, "Si": 0.17, "Hf": 0.06, "La": 0.15}, "threshold_shift_V": -0.96, "largest_force_left_eV_per_angstrom": 0.092, "dopants": {"La": {"effective_coordination_number": 4.59, "oxygen_bond_angstrom": 2.368, "share_of_its_oxygens_on_Si": 0.44, "share_of_its_oxygens_on_Hf": 0.62}}, "Si_O_Si_bridges": 45, "oxygens_on_one_Si": 6, "O_O_bonds": 0}, "structure_from_the_learned_potentials": {"cell_angstrom": [10.5, 10.5, 28.0], "elements": "O Si O O O O Si O O O Si O O Si O O Si Si Si O O Si O O O Si Si O Si O O O Si O O Si Si O O Si O Si O Si O O O O Si Si O O Si O O Si O O Si O O O O O O O Si O O O Si O O O Hf O O O O O Hf O O Hf O O Hf O O O Hf O O O Hf O O O Hf O Hf O O O O O O O O O O O Hf O O Hf Hf Hf O O Hf O O Hf Hf Hf Hf Hf Hf Hf O O O Hf Hf Hf O O O O O O Hf O O O La O O O La La La O", "tags": "0100100010110011011101001011001101001001100010000001001000010111011011111122122211121122122121122121112221121222221121222221212221111111211112121111111111", "positions_angstrom": [[7.891, 5.193, 6.547], [9.353, 1.778, 10.598], [6.822, 0.282, 8.276], [1.609, 0.13, 8.227], [1.741, 2.1, 10.458], [0.536, 1.276, 6.106], [8.693, 3.921, 7.211], [8.406, 7.182, 8.248], [3.234, 9.574, 11.918], [0.491, 7.145, 8.14], [8.858, 4.662, 10.32], [7.827, 1.713, 10.094], [2.058, 3.404, 5.597], [9.74, 7.282, 9.187], [9.68, 6.097, 10.339], [7.012, 8.786, 10.103], [4.563, 2.6, 8.485], [2.4, 8.169, 11.797], [2.068, 4.033, 13.805], [7.34, 4.887, 10.793], [5.439, 8.671, 7.98], [9.859, 9.331, 11.408], [3.94, 5.146, 5.458], [1.858, 6.798, 5.867], [2.542, 4.859, 9.815], [4.308, 0.776, 6.157], [5.957, 5.604, 11.27], [0.802, 8.813, 12.023], [6.03, 9.64, 9.13], [7.02, 7.79, 6.074], [5.938, 9.459, 12.435], [4.576, 1.197, 12.614], [7.302, 1.797, 8.543], [9.848, 8.741, 9.903], [4.41, 7.724, 5.712], [0.564, 7.515, 6.544], [7.019, 8.503, 11.694], [9.622, 7.086, 5.916], [4.414, 2.258, 5.408], [2.718, 3.46, 10.673], [9.771, 0.496, 11.595], [1.221, 1.483, 9.029], [6.127, 2.892, 8.583], [3.434, 6.524, 6.194], [5.193, 4.872, 12.439], [3.928, 3.719, 7.531], [5.436, 10.142, 5.799], [4.317, 1.161, 7.748], [8.194, 6.815, 6.668], [3.628, 3.622, 5.942], [8.135, 2.38, 7.259], [2.612, 7.354, 13.16], [0.884, 2.815, 6.526], [3.536, 6.479, 7.804], [10.131, 1.378, 9.244], [1.424, 10.497, 6.605], [8.848, 4.271, 8.772], [2.868, 0.084, 5.869], [5.616, 8.594, 6.363], [9.55, 3.346, 11.088], [0.703, 9.109, 6.286], [6.514, 7.002, 12.021], [2.566, 3.883, 12.216], [4.985, 10.344, 10.167], [10.112, 3.799, 6.438], [4.057, 2.796, 10.011], [3.432, 6.189, 9.447], [1.507, 2.741, 8.042], [4.972, 6.013, 10.012], [8.563, 8.732, 12.203], [4.692, 10.355, 11.789], [2.731, 7.415, 10.374], [6.686, 0.682, 18.96], [4.81, 6.0, 16.87], [10.183, 0.432, 21.063], [8.436, 9.815, 20.776], [10.146, 0.672, 18.877], [6.684, 9.493, 22.587], [8.434, 7.092, 20.584], [8.431, 1.842, 20.576], [10.186, 4.604, 17.401], [2.018, 2.458, 14.241], [1.347, 0.582, 16.924], [4.933, 8.346, 22.165], [1.384, 3.452, 16.944], [5.121, 0.813, 16.875], [1.432, 8.348, 22.168], [1.432, 4.569, 20.778], [3.308, 4.56, 14.818], [4.932, 9.816, 20.773], [8.432, 3.093, 22.162], [4.81, 3.416, 16.84], [8.433, 4.567, 20.776], [1.327, 5.956, 16.863], [8.438, 7.313, 18.416], [3.184, 1.801, 22.532], [3.187, 7.052, 22.541], [8.366, 0.695, 16.94], [6.683, 5.681, 21.067], [3.211, 0.674, 18.802], [10.026, 9.955, 17.01], [10.436, 9.497, 15.066], [4.93, 4.568, 20.777], [6.68, 7.053, 22.535], [6.682, 1.801, 22.53], [3.138, 5.905, 18.858], [3.241, 8.474, 18.704], [4.929, 7.093, 20.581], [6.451, 4.691, 15.118], [4.93, 1.842, 20.576], [10.179, 1.8, 22.535], [1.432, 9.817, 20.775], [3.182, 0.432, 21.061], [1.429, 7.095, 20.586], [3.34, 0.07, 15.103], [8.441, 2.068, 18.459], [8.434, 8.345, 22.167], [3.141, 4.605, 17.21], [3.181, 9.494, 22.588], [1.429, 1.844, 20.578], [4.931, 3.093, 22.162], [10.184, 9.492, 22.591], [10.18, 7.05, 22.544], [1.545, 7.356, 18.399], [10.182, 5.683, 21.07], [1.412, 1.991, 18.433], [1.431, 3.095, 22.164], [6.684, 0.43, 21.06], [3.181, 5.683, 21.069], [6.691, 9.895, 17.388], [10.2, 5.942, 18.947], [6.672, 3.188, 18.583], [6.674, 8.46, 18.809], [6.798, 4.649, 17.071], [4.942, 7.322, 18.428], [4.928, 2.107, 18.459], [6.682, 4.241, 22.59], [6.689, 5.944, 18.808], [8.274, 8.699, 16.87], [1.909, 8.431, 16.59], [3.159, 3.199, 18.703], [10.182, 4.24, 22.592], [3.263, 9.919, 17.078], [3.181, 4.241, 22.592], [0.82, 5.005, 14.018], [8.549, 5.952, 16.926], [5.08, 6.147, 14.349], [10.286, 8.431, 18.364], [10.194, 3.189, 18.827], [8.539, 3.464, 16.919], [4.51, 2.122, 14.733], [0.886, 7.184, 14.817], [1.48, 0.298, 13.988], [5.035, 8.746, 16.849]]}, "structure_after_r2SCAN": {"cell_angstrom": [10.5, 10.5, 28.0], "elements": "O Si O O O O Si O O O Si O O Si O O Si Si Si O O Si O O O Si Si O Si O O O Si O O Si Si O O Si O Si O Si O O O O Si Si O O Si O O Si O O Si O O O O O O O Si O O O Si O O O Hf O O O O O Hf O O Hf O O Hf O O O Hf O O O Hf O O O Hf O Hf O O O O O O O O O O O Hf O O Hf Hf Hf O O Hf O O Hf Hf Hf Hf Hf Hf Hf O O O Hf Hf Hf O O O O O O Hf O O O La O O O La La La O", "tags": "0100100010110011011101001011001101001001100010000001001000010111011011111122122211121122122121122121112221121222221121222221212221111111211112121111111111", "positions_angstrom": [[7.891, 5.193, 6.547], [9.356, 1.768, 10.594], [6.822, 0.282, 8.276], [1.609, 0.13, 8.227], [1.753, 2.082, 10.446], [0.536, 1.276, 6.106], [8.693, 3.921, 7.211], [8.406, 7.182, 8.248], [3.219, 9.506, 11.88], [0.491, 7.145, 8.14], [8.879, 4.653, 10.319], [7.83, 1.715, 10.091], [2.058, 3.404, 5.597], [9.74, 7.282, 9.187], [9.698, 6.096, 10.339], [7.023, 8.795, 10.09], [4.563, 2.6, 8.485], [2.388, 8.107, 11.72], [2.036, 3.889, 13.715], [7.36, 4.867, 10.774], [5.439, 8.671, 7.98], [9.843, 9.307, 11.384], [3.94, 5.146, 5.458], [1.858, 6.798, 5.867], [2.562, 4.84, 9.755], [4.308, 0.776, 6.157], [5.959, 5.577, 11.177], [0.8, 8.748, 11.928], [6.03, 9.64, 9.13], [7.02, 7.79, 6.074], [5.909, 9.422, 12.394], [4.597, 1.206, 12.376], [7.302, 1.797, 8.543], [9.81, 8.753, 9.868], [4.41, 7.724, 5.712], [0.564, 7.515, 6.544], [7.009, 8.475, 11.671], [9.622, 7.086, 5.916], [4.414, 2.258, 5.408], [2.721, 3.454, 10.632], [9.769, 0.468, 11.573], [1.221, 1.483, 9.029], [6.127, 2.892, 8.583], [3.434, 6.524, 6.194], [5.118, 4.826, 12.268], [3.928, 3.719, 7.531], [5.436, 10.142, 5.799], [4.317, 1.161, 7.748], [8.194, 6.815, 6.668], [3.628, 3.622, 5.942], [8.135, 2.38, 7.259], [2.584, 7.222, 13.035], [0.884, 2.815, 6.526], [3.536, 6.479, 7.804], [10.13, 1.381, 9.234], [1.424, 10.497, 6.605], [8.848, 4.271, 8.772], [2.868, 0.084, 5.869], [5.616, 8.594, 6.363], [9.566, 3.335, 11.081], [0.703, 9.109, 6.286], [6.499, 6.968, 11.962], [2.493, 3.929, 12.132], [4.921, 10.278, 10.104], [10.112, 3.799, 6.438], [4.06, 2.784, 9.998], [3.454, 6.167, 9.415], [1.507, 2.741, 8.042], [5.015, 6.015, 9.906], [8.552, 8.695, 12.18], [4.662, 10.288, 11.716], [2.743, 7.398, 10.296], [6.761, 0.405, 18.585], [4.847, 5.784, 16.559], [10.252, 0.134, 20.679], [8.505, 9.518, 20.392], [10.22, 0.392, 18.497], [6.753, 9.196, 22.204], [8.503, 6.794, 20.2], [8.5, 1.545, 20.193], [10.25, 4.339, 17.0], [2.167, 2.309, 14.046], [1.381, 0.366, 16.494], [5.002, 8.049, 21.781], [1.464, 3.215, 16.604], [5.244, 0.602, 16.5], [1.501, 8.05, 21.785], [1.501, 4.272, 20.395], [3.266, 4.495, 14.663], [5.001, 9.519, 20.39], [8.501, 2.796, 21.779], [4.888, 3.223, 16.558], [8.502, 4.27, 20.393], [1.386, 5.74, 16.558], [8.502, 7.027, 18.045], [3.253, 1.503, 22.148], [3.256, 6.754, 22.157], [8.43, 0.437, 16.554], [6.752, 5.383, 20.684], [3.276, 0.404, 18.393], [10.071, 9.686, 16.693], [10.405, 9.254, 14.741], [4.999, 4.271, 20.393], [6.748, 6.755, 22.152], [6.751, 1.504, 22.146], [3.197, 5.662, 18.526], [3.317, 8.224, 18.334], [4.998, 6.796, 20.197], [6.439, 4.483, 14.794], [4.999, 1.545, 20.193], [10.248, 1.502, 22.152], [1.501, 9.52, 20.392], [3.251, 0.134, 20.678], [1.498, 6.798, 20.202], [3.469, -0.135, 14.774], [8.505, 1.802, 18.08], [8.503, 8.048, 21.783], [3.19, 4.382, 16.916], [3.25, 9.196, 22.205], [1.498, 1.547, 20.195], [5.0, 2.796, 21.778], [10.253, 9.195, 22.208], [10.249, 6.753, 22.161], [1.613, 7.116, 18.07], [10.251, 5.386, 20.686], [1.479, 1.735, 18.057], [1.5, 2.798, 21.781], [6.753, 0.132, 20.677], [3.25, 5.386, 20.685], [6.76, 9.638, 17.006], [10.234, 5.648, 18.568], [6.759, 2.917, 18.226], [6.739, 8.204, 18.435], [6.879, 4.382, 16.712], [5.014, 7.094, 18.089], [5.006, 1.846, 18.11], [6.751, 3.944, 22.206], [6.773, 5.677, 18.421], [8.337, 8.425, 16.51], [1.925, 8.236, 16.246], [3.217, 2.923, 18.367], [10.251, 3.943, 22.209], [3.341, 9.665, 16.693], [3.25, 3.944, 22.208], [0.689, 4.702, 13.991], [8.636, 5.704, 16.519], [5.04, 6.086, 14.19], [10.339, 8.149, 18.016], [10.248, 2.913, 18.422], [8.593, 3.194, 16.521], [4.639, 2.04, 14.471], [0.765, 6.977, 14.571], [1.501, 0.177, 13.876], [5.101, 8.493, 16.452]]}, "run_times": ["melt and quench of 2 cells with the learned potential PET-MAD, 64 runs (154 atoms): 1,943 to 4,357 s each on 4 vCPUs (AMD EPYC, Intel Xeon).", "r²SCAN relaxation, 128 runs (154 atoms): 103 to 865 s each on 16 vCPUs (AMD EPYC, Intel Xeon).", "HSE06 single point, 4 runs (154 atoms): 361 to 417 s each on 16 vCPUs (AMD EPYC)."]}